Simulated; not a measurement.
{"formula": "Cs3NbTeS3", "space_group": "R3m", "property": "effective masses", "method": {"name": "r²SCAN+rVV10 without spin–orbit coupling or phonons, as the bare bands' conductivity masses, averaged over each edge's carriers at 300 K", "program": "The DFT code and BoltzTraP2 26.3.1", "known_error": "We have no test on bands as narrow as its holes', whose masses depend strongly on the functional, and whose real carriers often hop as small polarons, while in our tests the electrons' masses of 12 semiconductors were 8% off HSE06's."}, "notes": ["A carrier's mass is the harmonic mean over directions.", "The distance to the next band is the least at one k-point, among the states within 0.1 eV of the edge.", "Spin–orbit coupling on its heavy atoms can change the masses markedly.", "Spin–orbit coupling splits a degenerate valence top, and can make the holes' density-of-states mass lighter.", "Coordinates of k are in the reciprocal axes of the conventional cell.", "The remaining notes are on the crystal's structure and ground state.", "The gap in r²SCAN+rVV10 is typically 20 to 30% too narrow, by our tests.", "With spin–orbit coupling a gap in r²SCAN+rVV10 is usually too narrow, so it needn't be nearer the real one than the gap without."], "caution": "Some of these results are doubtful; see the notes after them.", "values": {"electron_mass_mₑ": 1.4, "electron_masses_by_direction_mₑ": {"in the ab plane": 1.6, "along c": 1.0}, "electron_density_of_states_mass_mₑ": 2.2, "effective_density_of_conduction_states_at_300_K_per_cm3": 8.2e+19, "conduction_bottom_at": "zone-boundary point k = (0, 1, 0.5)", "distance_to_the_next_conduction_band_eV": 0.0, "hole_mass_mₑ": 22, "hole_masses_by_direction_mₑ": {"in the ab plane": 24, "along c": 19}, "hole_density_of_states_mass_mₑ": 24, "effective_density_of_valence_states_at_300_K_per_cm3": 3e+21, "valence_top_at": "Γ", "distance_to_the_next_valence_band_eV": 0.0}, "structure": {"cell": {"a": 11.181, "c": 8.512}, "sites": [["Cs", "9b", 0.1437, 0.8563, 0], ["Nb", "3a", 0, 0, 0.6184], ["Te", "3a", 0, 0, 0.3032], ["S", "9b", 0.2234, 0.7766, 0.3762]], "relaxed_in": "r²SCAN+rVV10", "starting_structure": "a calculated one from the Open Quantum Materials Database"}, "ground_state": {"method": "r²SCAN+rVV10", "program": "dft", "energy_above_hull_meV_per_atom": 53, "magnetic_order": "none"}, "notes_on_the_results": {"notes": ["Two bands meet at the conduction bottom, to within 5 meV.", "Two bands meet at the valence top, to within 5 meV.", "With spin–orbit coupling the valence top is at a point near k = (0, 0, 0.17), so the holes' masses may differ from these."]}, "run_times": {"this_property": ["r²SCAN+rVV10 single point with band energies, 2 runs (8 atoms, 28 k-points): 16 s (bands at 29 k-points) and 27 s (bands at 61 k-points) on 4 vCPUs (Intel Xeon).", "r²SCAN+rVV10 single point with band energies, 3 runs (8 atoms, 28 k-points): from 21 s (bands at 164 k-points) to 27 s (bands at 320 k-points) on 16 vCPUs (Intel Xeon), summing to 69 s.", "BoltzTraP2, band interpolation and Boltzmann transport (8 atoms, 5 bands, 218 irreducible k-points): 5 s on 4 vCPUs (AMD EPYC).", "Together these used 22 vCPU-minutes."]}}